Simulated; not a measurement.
{"formula": "CoFeN2", "space_group": "R3m", "property": "relaxed structure and formation energy", "method": {"name": "r²SCAN", "program": "dft", "known_error": "On magnetic metals in our tests, it missed measured formation enthalpies by 0.08 eV per atom and volumes by 2% on average. Its competing phases and elements may have used any of our builds. Put on one zero, their energies agreed within 0.13 meV per atom in nine of ten, but about one magnetic run in fifty ended in another state."}, "notes": ["A learned potential took the relaxation's first steps, and DFT finished it. No distortion of lower symmetry was looked for, except any that an order of spins or orbitals brings, so the crystal may be unstable against one.", "The hull is built from a list of measured and predicted phases of these elements, in the same method. Most of those were relaxed by a learned potential and then loosely by DFT, which in a few left the potential's cell as it was.", "In our tests the cohesive energies of 22 transition metals missed by 0.4 eV per atom on average, and a compound carries its elements' errors in proportion.", "The states at the Fermi level are averaged over about 0.1 eV.", "A label such as N1 counts that element's sites, in the structure's order.", "Our list of phases has no other structure of this formula, so none was compared.", "r²SCAN can give a metal moments that are too large, or that the real one lacks, and can choose the wrong order."], "caution": "Some of these results are doubtful; see the notes after them.", "values": {"formation_energy_eV_per_atom": 0.022, "energy_above_hull_meV_per_atom": 139, "cohesive_energy_eV_per_atom": 4.72, "band_gap_eV": 0.0, "states_at_fermi_level_per_eV_per_atom": 0.52, "unenhanced_sommerfeld_coefficient_mJ_per_K2_per_mol_of_atoms": 1.23, "density_g_per_cm3": 5.79, "volume_Å3_per_atom": 10.23, "magnetic_order": "antiferromagnetic", "kind_of_order_is_decided_in_this_method": true, "net_moment_μB_per_formula_unit": 0.0, "dimensions_of_bonding": 3, "is_polar": true, "nearest_neighbours_Å": {"Co–N": 1.87, "Fe–N": 1.87}, "neighbours": {"Co": "4 N (3 at 1.87 and 1 at 1.89 Å) [CoN₄ tetrahedron]", "Fe": "4 N (1 at 1.87 and 3 at 1.89 Å) [FeN₄ tetrahedron]", "N1": "1 Fe at 1.87 Å and 3 Co at 1.87 Å", "N2": "3 Fe at 1.89 Å and 1 Co at 1.89 Å"}, "shortest_distances_of_other_pairs_Å": {"Co–Fe": 3.04, "Co–Co": 3.07, "Fe–Fe": 3.07}, "lowest_mixture_of_other_formulas": [{"formula": "N2", "space_group": "Pa-3", "share_of_atoms": 0.5, "formation_energy_eV_per_atom": -0.016, "structure_is_from": "the Materials Project"}, {"formula": "FeCo", "space_group": "Pm-3m", "share_of_atoms": 0.5, "formation_energy_eV_per_atom": -0.219, "structure_is_from": "the Materials Project"}], "energy_above_that_mixture_meV_per_atom": 139}, "structure": {"cell": {"a": 3.073, "c": 15.015}, "sites": [["Co", "3a", 0, 0, 0], ["Fe", "3a", 0, 0, 0.4977], ["N", "3a", 0, 0, 0.3734], ["N", "3a", 0, 0, 0.8742]], "relaxed_in": "r²SCAN", "before_relaxation": {"source": "a guess, made by putting other elements into another crystal's structure, and relaxing or resizing it with learned potentials", "space_group": "R3m", "cell": {"a": 3.001, "c": 14.614}, "sites": [["Co", "3a", 0, 0, 0], ["Fe", "3a", 0, 0, 0.4969], ["N", "3a", 0, 0, 0.3757], ["N", "3a", 0, 0, 0.8712]]}}, "notes_on_the_results": {"notes": ["Through its 4 N, Co shares corners with 6 Co (Co–N–Co 110°) and 6 Fe. Through its 4 N, Fe shares corners with 6 Co and 6 Fe (Fe–N–Fe 109°).", "The formation energy is relative to ferromagnetic fcc Co (lower in r²SCAN than its usual form), ferromagnetic bcc Fe and N₂ molecules.", "The relaxed crystal is itself among the listed phases, one built by analogy with a form of CoMnN₂.", "In its magnetic order, a distortion strains the crystal by up to 2.3% and shifts atoms by up to 0.02 Å, which is averaged out in the structure that is given."]}, "run_times": {"relaxation_and_ground_state": ["The learned potential PET-OMat, first guess at the structure, which DFT may not use (4 atoms): 7 s on 4 vCPUs (Intel Xeon).", "r²SCAN single point, 15 runs: from 8 s (4 atoms, 1,323 k-points, light settings) to 24 s (8 atoms, 675 k-points, spin-polarised, light settings) on 4 vCPUs (Intel Xeon), summing to 4.5 min.", "r²SCAN single point, 15 runs (spin-polarised): from 5 s (8 atoms, 800 k-points, light settings) to 50 s (8 atoms, 1,024 k-points) on 16 vCPUs, summing to 5.0 min.", "r²SCAN relaxation, 3 runs (4 atoms, spin-polarised): from 45 s (1,323 k-points, 6 steps) to 66 s (864 k-points, 13 steps) on 4 vCPUs (Intel Xeon), summing to 2.9 min.", "r²SCAN relaxation, 9 runs (spin-polarised): from 7 s (8 atoms, 675 k-points, 7 steps) to 61 s (4 atoms, 5,324 k-points, 5 steps) on 16 vCPUs, summing to 4.5 min.", "r²SCAN single point, 8 runs (4 atoms, spin-polarised): from 77 s (256 k-points) to 5.0 min (1,600 k-points, light settings) on 4 vCPUs (Intel Xeon), summing to 25 min.", "r²SCAN single point with band energies (8 atoms, 1,008 k-points, bands at 684 k-points, spin-polarised): 58 s on 16 vCPUs (Intel Xeon).", "Together these used 4.9 vCPU-hours."]}}